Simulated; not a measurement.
{"step": "Al(CH3CH(CH2)CH3)(dmap)* → Al(dmap)* + CH3CH(CH2)CH3*", "abbreviations": {"CH3CH(CH2)CH3": "isobutyl, C4H9", "dmap": "1-dimethylamino-2-propoxide, C5H12NO"}, "face": "NiAl(110)", "about": "Part of a network of reactions for the thermal atomic layer deposition of NiAl on itself. The slab was cut from the crystal at rev-vdW-DF2's lattice (a = 2.881 Å), and is 6.2 Å thick, with its lowest 50% of atoms held and Al and Ni outermost. In rev-vdW-DF2 it had the lowest surface energy of 8 endings of 5 low-index faces that aren't polar, each in its smallest cell, at chemical potentials midway between those of the film's equilibria with its two neighbouring solids. In rev-vdW-DF2's tests of this slab with Cl, CO and an adatom, a finer k-mesh than the energies' moved an energy of adsorption by up to 0.02 eV (1.2%), a wider cell (where the site was the same) by 0.01 eV (1.1%), and more held layers by 0.04 eV (2.9%), where the percentages are of those energies' mean size.", "method": "Plane-wave PAW DFT in our DFT code. rev-vdW-DF2 made the structures and vibrations, from starts that learned potentials proposed, and r²SCAN+rVV10, optB88-vdW and RPBE are single points on those structures. optB88-vdW is close kin to rev-vdW-DF2, so their agreement shows little, and RPBE has no dispersion, so it binds large fragments too weakly. A star marks what is adsorbed. Each fragment is alone in its cell on a clean face, where a film that grows is crowded and rough. Energies are electronic, with no zero-point energy unless they say so. The slab is Al56Ni56, with its lowest 56 atoms held, in a cell of 1.64 nm² by 25 Å, with a dipole correction. Its k-mesh is 2×2 shifted for structures and 3×3 for energies, which are extrapolated from a Gaussian smearing of 0.2 eV. Each energy had a search for lower electronic states. rev-vdW-DF2's also tested for a magnet, and the other methods have spin only where it found one. Wavenumbers are with the slab held still, so by the reduced mass the stretch of a bond to one of its atoms is too low, by up to about half where that atom is much the lighter. Reactants and products are each at their lowest found, and apart, from runs that aren't among those timed here. Atoms count as bonded within 1.22 times the sum of their covalent radii plus 0.1 Å, and hollows of different stacking aren't told apart.", "search": "The learned potential PET-MAD began 18 scans and 40 guesses with the bonds half made, and refined the lowest, which it also tried at 24 other places. Another learned potential climbed from 32 copies of the lowest tops. DFT tried 3 of the lowest paths, and a lower one may exist. Moves between sites and conformers are taken to be faster than the step. One calculator jumped between all these structures, which is the likely cause of any warning on its trajectory's energy.", "known_errors": ["Against 15 barriers of small molecules on Ru, Rh, Ir and NiAl, derived from measurements (three are those of functionals that match molecular beams, one of them RPBE), the mean absolute error was 0.41 eV (46% of the mean size) in rev-vdW-DF2, 0.50 (55%) in r²SCAN+rVV10, 0.35 (39%) in optB88-vdW and 0.16 (18%) in RPBE. On average rev-vdW-DF2 put the 7 from the gas 0.56 eV (77%) too low, the 5 splittings on the surface 0.29 eV (31%) too low and the 3 recombinations 0.28 eV (22%) too high. In rev-vdW-DF2, 29 differences between them of over 0.2 eV (0.87 on average) were 58% off, and 86% had the right sign. So rev-vdW-DF2 missed our pass mark (0.2 eV and 25%, with differences under 50% off and 85% right in sign). RPBE met it. Trends between faces are barely tested. No measured case had a halogen, a precursor or a large ligand, or was on Mo or a silicide.", "In all 26 whole reactions that were checked against tabulated enthalpies (of metal halides, carbonyls and RuO₄), all four methods put the way from the gaseous precursor to the film too far uphill, by a mean 1.6 to 1.9 eV a molecule (47% to 57% of the mean size). Their spread doesn't show this error, and how it's shared among the steps is unknown.", "A random 162 steps were searched again on PET-MAD alone, about three times as hard and from another seed. In rev-vdW-DF2 its top was over 0.1 eV lower (about 14% of a typical barrier) in 24, and that much higher in 11. Only 10 of the lower ones were converged saddles that lead to the products, and those were at most 0.5 eV lower.", "As a test of the program alone, VASP made r²SCAN+rVV10 single points on the same structures for 1099 steps of smaller fragments without spin. Its barriers differed from our DFT code's by a mean 0.004 eV (0.6% of their mean size), and by at most 0.03."], "outcome": "The top is a saddle that was converged on DFT's forces, with a negative curvature along its mode. DFT relaxations from its two sides gave the structures before and after it. Those could stop at 0.05 eV/Å, so either may be a shelf and no true minimum.", "top_above_the_reactants_eV": {"rev-vdW-DF2": 1.08, "r²SCAN+rVV10": 1.08, "optB88-vdW": 1.11, "RPBE": 1.21, "range": "0.13 eV, 12% of their mean size (0.03 eV without RPBE)"}, "reaction_energy_eV": {"rev-vdW-DF2": 0.88, "r²SCAN+rVV10": 0.81, "optB88-vdW": 1.0, "RPBE": 0.59, "range": "0.41 eV, 50% of their mean size (0.19 eV without RPBE)", "signs": "agree"}, "rates": {"about": "By transition-state theory, at kT/h over the highest in free energy of the top and the two sides, with no tunnelling, diffusion or count of equivalent paths. Where two fragments meet, a constant is per site, and is to be multiplied by both coverages. The adsorbate's atoms vibrate harmonically on a rigid slab, with imaginary modes and those under 50 cm⁻¹ raised to that, which understates the entropy of what is loosely bound.", "°C": [200, 300, 400], "forward": {"rev-vdW-DF2_zero_point_change_to_the_top_eV": -0.04, "rev-vdW-DF2_prefactor_over_the_top_at_300_°C_per_s": "3.0e+12", "log10_rate_constant_per_s": {"rev-vdW-DF2": [1.3, 3.3, 4.7], "r²SCAN+rVV10": [1.3, 3.3, 4.7], "optB88-vdW": [1.0, 3.0, 4.5], "RPBE": [0.0, 2.2, 3.7], "range": [1.3, 1.1, 1.0], "range_without_RPBE": [0.3, 0.3, 0.2]}}, "backward": {"rev-vdW-DF2_zero_point_change_to_the_top_eV": 0.01, "rev-vdW-DF2_prefactor_over_the_top_at_300_°C_per_s": "2.6e+11", "log10_rate_constant_per_s": {"rev-vdW-DF2": [9.2, 9.6, 9.9], "r²SCAN+rVV10": [8.4, 8.9, 9.3], "optB88-vdW": [10.1, 10.3, 10.5], "RPBE": [4.6, 5.8, 6.6], "range": [5.5, 4.5, 3.9], "range_without_RPBE": [1.7, 1.4, 1.2]}}}, "in_rev-vdW-DF2": {"apart": {"Al(CH3CH(CH2)CH3)(dmap)*": "Al to 1 Al and 1 Ni; O to 1 Al", "Al(dmap)*": "Al to 2 Al and 2 Ni", "CH3CH(CH2)CH3*": "C to 1 Al and 1 Ni"}, "along_the_path": {"before": {"eV_against_the_top_on_the_structures_mesh": -0.99, "parting_Al1–C2_Å": 2.01, "bonded": "Al to 1 Al and 1 Ni; O to 1 Al"}, "top": {"eV_against_the_top_on_the_structures_mesh": 0.0, "parting_Al1–C2_Å": 2.7, "bonded": "Al to 2 Al and 1 Ni; C to 1 Al; O to 1 Al"}, "after": {"eV_against_the_top_on_the_structures_mesh": -0.32, "parting_Al1–C2_Å": 3.8, "bonded": "Al to 2 Al and 2 Ni; C to 1 Al; O to 1 Al"}}, "at_the_top": {"bonds_to_the_slab_Å": {"Al1–Ni(s)": [2.2], "Al1–Al(s)": [2.78, 3.0], "C2–Al(s)": [2.11], "O21–Al(s)": [1.99]}, "own_bonds_Å": {"C2–C5": 1.54, "C5–C7": 1.53, "C5–C11": 1.53, "C15–C19": 1.52, "Al1–O21": 1.82, "C19–O21": 1.44, "C19–C22": 1.53, "Al1–N25": 2.06, "C22–N25": 1.5, "N25–C26": 1.49, "N25–C30": 1.49}, "bader_charge_e": 0.13, "bader_charges_e": {"Al1": 1.88, "C2": -0.59, "C5": 0.07, "C7": 0.01, "C11": 0.02, "C15": 0.02, "C19": 0.47, "O21": -1.42, "C22": 0.27, "N25": -1.14, "C26": 0.26, "C30": 0.29}, "work_function_eV": {"clean": 4.87, "with_it": 3.23}, "d_band_centre_of_the_bonded_atoms_when_clean_eV": -1.54, "largest_move_of_a_slab_atom_Å": 0.28, "wavenumbers_cm-1": "91i 43 50 60 74 81 99 123 135 141 152 155 188 215 225 235 243 251 267 291 298 311 361 378 394 404 429 484 498 508 542 576 623 793 807 844 897 902 918 929 937 962 989 995 1032 1050 1068 1082 1111 1142 1153 1162 1171 1192 1221 1256 1285 1294 1295 1319 1336 1342 1351 1360 1363 1396 1415 1420 1426 1429 1431 1432 1440 1443 1445 1448 1453 1457 2686 2822 2864 2898 2900 2909 2927 2935 2938 2940 2959 2969 2984 2995 2997 3004 3007 3015 3026 3027 3041", "structure_Å": "Al1 0.00 0.00 1.86; C2 2.65 0.03 2.36; H3 1.74 -0.04 3.02; H4 2.89 1.11 2.37; C5 3.75 -0.76 3.09; H6 4.60 -0.85 2.38; C7 3.30 -2.17 3.45; H8 4.14 -2.77 3.83; H9 2.89 -2.70 2.57; H10 2.52 -2.15 4.23; C11 4.26 -0.02 4.33; H12 3.45 0.11 5.07; H13 4.63 0.98 4.07; H14 5.07 -0.57 4.82; C15 -0.26 -3.71 3.58; H16 0.78 -3.66 3.93; H17 -0.31 -4.41 2.74; H18 -0.90 -4.10 4.39; C19 -0.75 -2.34 3.14; H20 -1.79 -2.43 2.77; O21 0.06 -1.81 2.07; C22 -0.66 -1.30 4.26; H23 0.36 -1.31 4.67; H24 -1.37 -1.51 5.07; N25 -0.90 0.08 3.71; C26 -2.36 0.31 3.53; H27 -2.79 -0.45 2.85; H28 -2.53 1.30 3.08; H29 -2.86 0.26 4.51; C30 -0.35 1.12 4.61; H31 0.73 0.97 4.74; H32 -0.85 1.08 5.59; H33 -0.52 2.11 4.15; Al(s) 0.17 -2.15 0.11; Al(s) 2.53 -0.35 0.28; Ni(s) 0.15 0.57 -0.26"}}, "notes": ["Whatever has over nine atoms other than H is in a wider cell than the rest. Each energy is taken against its own cell's clean slab."], "run_times": ["a search for a fragment's poses with the learned potential PET-MAD (145 atoms): 1,251 s on 16 vCPUs (Intel Xeon).", "a search for a step's saddles with the learned potential PET-MAD (145 atoms): 2,469 s on 16 vCPUs (Intel Xeon).", "rev-vdW-DF2 search for a saddle and its ends in our DFT code, with the learned potential PET-MAD choosing the steps, 2 runs (145 atoms): 907 to 1,579 s each on 16 vCPUs (AMD EPYC).", "rev-vdW-DF2 relaxation of a slab in our DFT code (112 atoms): 39 s on 16 vCPUs (AMD EPYC).", "rev-vdW-DF2 single point on a slab in our DFT code, with a search for lower electronic states, 3 runs (112 to 145 atoms): 30 to 1,216 s each on 16 vCPUs (AMD EPYC, Intel Xeon).", "r²SCAN+rVV10 single point on a slab in our DFT code, with a search for lower electronic states, 2 runs (112 to 145 atoms): 181 to 259 s each on 16 vCPUs (AMD EPYC).", "optB88-vdW single point on a slab in our DFT code, with a search for lower electronic states, 2 runs (112 to 145 atoms): 49 to 213 s each on 16 vCPUs (AMD EPYC, Intel Xeon).", "RPBE single point on a slab in our DFT code, with a search for lower electronic states, 2 runs (112 to 145 atoms): 39 to 123 s each on 16 vCPUs (AMD EPYC).", "searches for saddles and their ends with a learned potential, and not DFT (145 atoms): 27 s on one shared H100.", "rev-vdW-DF2 force constants of an adsorbate by finite differences in our DFT code, 6 runs (145 atoms): 969 to 1,161 s each on 16 vCPUs (AMD EPYC, Intel Xeon)."]}